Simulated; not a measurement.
{"formula": "RaCe2VO5", "space_group": "Immm", "property": "magnetic ground state among collinear orders", "method": {"name": "r²SCAN+U (U = 1 eV on Ce and 1 eV on V)", "program": "dft", "known_error": "On oxides and halides with a U in our tests, it told rightly whether a magnet has a net moment or is an antiferromagnet in 158 of 184, missed measured ordered moments by 0.3 μB on average, and gave an order to 10 of 11 that really have none."}, "notes": ["The moments are spins alone, and a site's is that within a sphere whose radius is about 0.4 of its atom's shortest bond.", "The values with spin–orbit coupling rest on a further run, with no atom moved and the spins started along c. All the others leave it out. A small change in Ce's spin doesn't show that the coupling matters little.", "Nearly all the compounds of Ra from which the hull is built are copies of like elements' compounds, so a missing competing phase is likelier than usual.", "The electrons with a U may settle in several states, and this is the lowest that a search found in this cell. The moment on Ce is the spin alone, without the orbital moment, which opposes the spin and is usually larger.", "In our tests on oxides, the gap in r²SCAN with a U missed measured ones by 0.5 eV on average, and was about as often too wide as too narrow."], "caution": "Some of these results are doubtful; see the notes after them.", "values": {"magnetic_order": "antiferromagnetic", "kind_of_order_is_decided_in_this_method": true, "net_moment_μB_per_formula_unit": 0.0, "site_moments_μB": {"Ce": [0.91, -0.91], "V": [1.95, -1.95]}, "with_spin_orbit": {"sizes_of_spin_moments_μB": {"Ce": 0.9, "V": 1.95}}, "without_it_on_the_same_k_points": {"sizes_of_spin_moments_μB": {"Ce": 0.91, "V": 1.95}}, "list_of_orders": [{"order": "the ground state's order (spins opposed in all of the V–V pairs at 4.01 Å, none at 6.02 Å, half at 6.86 Å, all of the Ce–Ce pairs at 4.77 Å and none of the Ce–V pairs at 4.57 Å)", "energy_meV_per_magnetic_atom": -34}, {"order": "spins opposed in all of the V–V pairs at 4.01 Å, all at 6.02 Å, half at 6.86 Å, all of the Ce–Ce pairs at 4.77 Å and half of the Ce–V pairs at 4.57 Å", "energy_meV_per_magnetic_atom": -33}, {"order": "spins opposed in all of the V–V pairs at 4.01 Å, all at 6.02 Å, half at 6.86 Å, none of the Ce–Ce pairs at 4.77 Å and half of the Ce–V pairs at 4.57 Å", "energy_meV_per_magnetic_atom": -33}, {"order": "Ce opposed to V (spins opposed in none of the V–V pairs at 4.01 Å, none at 6.02 Å, none at 6.86 Å, none of the Ce–Ce pairs at 4.77 Å and all of the Ce–V pairs at 4.57 Å)", "energy_meV_per_magnetic_atom": -0.7}, {"order": "parallel spins", "energy_meV_per_magnetic_atom": 0}]}, "structure": {"cell": {"a": 3.994, "b": 6.021, "c": 11.66}, "sites": [["Ra", "2a", 0, 0, 0], ["Ce", "4j", 0.5, 0, 0.2955], ["V", "2c", 0.5, 0.5, 0], ["O", "2d", 0.5, 0, 0.5], ["O", "8l", 0, 0.2353, 0.356]], "relaxed_in": "r²SCAN+U (U = 1 eV on Ce and 1 eV on V)", "starting_structure": "a guess, made by putting other elements into another crystal's structure, with its cell estimated from like compounds, by learned potentials and a fit to DFT's volumes"}, "ground_state": {"method": "r²SCAN+U", "program": "dft", "energy_above_hull_meV_per_atom": 9}, "notes_on_the_results": {"notes": ["By their coarse meshes of k-points, the list's energies can be several meV off.", "The lowest calculated mixture of competing phases rests on the fitted energy of V, with which that metal's compounds are usually off by 0.1 eV for each of its atoms, and seldom by over 0.3. Alloys and other metal-rich compounds of V are left out in r²SCAN+U, and one of them might lower the mixture.", "V spins are opposed in all of the V–V pairs at 3.99 Å. Ce spins are opposed in half of the Ce–Ce pairs at 3.77 Å and in all at 3.99 Å. The spins form (101) layers 1.1 to 1.5 Å apart, three up and three down. The pairs of V spins that O bridges at over 140° are V–O–V at 3.99 Å (180°), all opposed.", "This is the lowest state found from 12 collinear starts. The list's distances and energies, per Ce or V atom, are from rougher runs with fewer k-points, on the structure relaxed from parallel spins. With the two compared states relaxed and with the full k-points, this state lies 35 meV per Ce or V atom below parallel spins. The list leaves out further states, from −30 up. In the list, the states at −0.7 and 0 are metals."]}}